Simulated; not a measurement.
{"compound": "Dy(thd)3(bipy)", "formula": "C43H65DyN2O6", "g_per_mol": 868.5, "ligands_with_charges_guessed_from_their_bond_lengths": {"thd": "CC(C)(C)C(=O)C=C([O-])C(C)(C)C, bound by 2 O", "bipy": "c1ccnc(c1)-c1ccccn1, bound by 2 N"}, "crystal": "The start is a measured structure (at 100 K, Qian et al., 2015, doi:10.1039/C5SC01245G; COD 1519646). As it's used here, it's in P-1 and is made of molecules, with 2 C43H65DyN2O6 in a primitive cell.", "method": "Plane-wave PAW DFT in VASP 6.6.1, at 520 eV, without spin–orbit coupling. rev-vdW-DF2 relaxed the crystal, with its cell and in its starting symmetry unless a mode at Γ proved clearly unstable, and the free molecule. r²SCAN-D4, r²SCAN+rVV10 and, in all but the dearest crystals, PBE0-D4 are single points on those structures. The compound is taken to stay this crystal and to evaporate whole: melting, other crystal forms, the loss of a ligand and decomposition weren't calculated, so a value doesn't show that it can be sublimed. Each molecule is in a cube that keeps it over 9 Å from its images, with a dipole correction. The crystal's k-mesh is 2×2×1 for its energies, in a primitive cell of 11.0×12.2×17.3 Å, and repeats over at least 10.5 Å for its relaxation. PBE0's exact exchange is cut off at 7 Å in both phases. No larger or smaller molecule was tried in the vapour. Every method shares rev-vdW-DF2's harmonic vibrations. The crystal has no thermal expansion or disorder, which overstates the entropy of sublimation and the pressure. The gas is ideal, with one conformer and any mirror image. Above its melting point the real pressure is the liquid's, which is lower. The vibrations come from finite differences, of 0.015 Å in the gas and 0.015 Å in the crystal, in a cell of 234 atoms at one k-point, with Phonopy and no dipole–dipole correction. Imaginary modes count as real, and none as under 8 cm⁻¹. By our own approximation, each group that can turn has a weak further spring, so that its entropy tends to a free rotor's and doesn't grow without limit.", "known_errors": ["In a check against measurements, rev-vdW-DF2 met our marks for enthalpies and temperatures, but missed our mark for changes between like compounds. They're mostly halides, carbonyls, cyclopentadienyls and β-diketonates, with no amide or alkoxide. Some vibrations, single points and gases' shapes were redone after its first scores.", "On 69 measured crystals the enthalpy's mean error was 13% in rev-vdW-DF2, 13% in r²SCAN-D4, 19% in r²SCAN+rVV10 and 11% in PBE0-D4, with biases of +8%, +3%, +17% and +3%. Part of that is the measurements', as two of one compound differ by 13% on average, in the 39 that have several. In rev-vdW-DF2 the change between 92 like pairs was off by 14 kJ/mol (81% of its mean size), with the right sign in 40 of the 53 changes of 10 kJ/mol or more.", "On 29, the kelvins at which a measured pressure is reached were off by 8%, 12%, 8% and 12%, in that order of methods, and the pressures by a mean 1.0, 1.6, 1.0 and 1.7 powers of ten. For the 16 metal-organics, hypothetical packings included, log10 of the calculated pressure over the measured one averaged +1.2, +1.9, +0.1 and +2.4, and 9 M(acac)3's entropies of sublimation were 12 to 20% too high, which r²SCAN+rVV10's high enthalpies offset.", "Hypothetical packings were off by 24% in 25 enthalpies and 15% in 6 temperatures, in rev-vdW-DF2. The worst temperature, ZrBr4's, was off by -44%.", "A second DFT program, our DFT code, repeated 44 early crystals' static energies on the same structures. It differed by a mean 1.5% in r²SCAN+rVV10, but was always lower in rev-vdW-DF2: by 4 to 7% for compounds with carbon, and by up to 18% for halides.", "In small crystals, 680 eV (six tested) or finer grids (five) moved the static energies by 0.6% at most. Another 3 Å on the least vacuum and the mesh's least repeat (eleven) moved them by up to 0.3%, or 2% in SbI3. A larger cell for the vibrations moved six crystals' entropies by up to 1.6%, and their lowest optical modes by up to 7%, but in 39 whose first cell had forces of over 0.04 eV/Å it moved the entropy by up to 6%, and in 17 of those a low mode by 10 to 58%. ", "For a random 30 early molecules of over 35 atoms, a longer search of the gas's shapes, from another seed, gained at most 0.6 kJ/mol (0.3% of the static energy). "], "spin": {"net_unpaired_electrons": "0", "about": "No other spin of the crystal's own molecule was calculated. The 4f shell of Dy is held in the core, and isn't counted."}, "sublimation": [{"change": "Dy(thd)3(bipy), crystal → Dy(thd)3(bipy), gas", "static_energy_kJ_per_mol": {"rev-vdW-DF2": 206.7, "r²SCAN-D4": 181.8, "r²SCAN+rVV10": 215.4, "PBE0-D4": 174.6, "range": "40.8 kJ/mol, 21% of their mean size"}, "enthalpy_at_298_K_kJ_per_mol": {"rev-vdW-DF2": 202.4, "r²SCAN-D4": 177.5, "r²SCAN+rVV10": 211.1, "PBE0-D4": 170.3, "range": "40.8 kJ/mol, 21% of their mean size"}, "entropy_at_298_K_and_1_bar_J_per_mol_K": 344, "zero_point_change_kJ_per_mol": -5.6}], "vapour_pressure_over_the_crystal": {"°C": [25, 175, 225, 275], "log10_Pa": {"r²SCAN-D4": [-8.1, 2.2, 4.2, 5.9], "r²SCAN+rVV10": [-14.0, -1.7, 2.7], "PBE0-D4": [-6.9, 3.1, 5.0, 6.6]}, "K_at_which_it_is_133_Pa_(1_Torr)": {"rev-vdW-DF2": 510, "r²SCAN-D4": 446, "r²SCAN+rVV10": 533, "PBE0-D4": 428, "range": "105 K, 22% of their mean size"}}, "parts_of_the_first_static_energy_kJ_per_mol": {"parting_the_rigid_molecules_in_rev-vdW-DF2": 225.0, "their_relaxing_in_the_gas_in_rev-vdW-DF2": -18.3, "the_D4_term_of_r²SCAN-D4": 138.1, "the_D4_term_of_PBE0-D4": 220.1}, "in_rev-vdW-DF2": {"mean_bonds_Å": {"measured": {"Dy–O": 2.313, "Dy–N": 2.587}, "relaxed_crystal": {"Dy–O": 2.316, "Dy–N": 2.575}, "gas": {"Dy–O": 2.304, "Dy–N": 2.568}}, "crystal": {"density_g_per_cm3": 1.36, "short_contacts_between_molecules_Å": {"H···H": 2.03, "C···H": 2.69, "C···C": 3.38}, "lowest_optical_modes_at_Γ_cm-1": "27 30 30 34 38 39 40 40 43 45 47 48", "space_group": "P-1", "hall_symbol": "-P 1", "cell_Å_and_degrees": [10.991, 12.25, 17.262, 76.674, 85.761, 69.714], "fractional_sites": "Dy 0.8920 0.5500 0.2351; O 0.7657 0.4335 0.2848; O 0.0315 0.3631 0.2910; O 0.7530 0.6655 0.3118; O 0.0194 0.5880 0.3211; O 0.9137 0.7291 0.1652; O 0.7094 0.6508 0.1518; N 0.9151 0.4308 0.1263; N 0.1045 0.5052 0.1560; C 0.9342 0.2951 0.0138; C 0.3531 0.4315 0.0930; C 0.8199 0.3320 0.0562; C 0.3211 0.5112 0.1433; C 0.0396 0.3253 0.0292; C 0.2584 0.3907 0.0735; C 0.9085 0.2337 0.3224; C 0.8739 0.7216 0.3938; C 0.6955 0.8530 0.1332; C 0.8145 0.4008 0.1112; C 0.1956 0.5453 0.1736; C 0.0274 0.3926 0.0867; C 0.1341 0.4299 0.1059; C 0.7851 0.3223 0.3132; C 0.0257 0.2582 0.3104; C 0.7579 0.7206 0.3655; C 0.9988 0.6530 0.3722; C 0.8280 0.8324 0.1464; C 0.6426 0.7624 0.1372; C 0.6889 0.1608 0.3827; C 0.5758 0.3760 0.3857; C 0.5888 0.3095 0.2582; C 0.2685 0.2022 0.3086; C 0.1630 0.0769 0.2614; C 0.1628 0.0770 0.4074; C 0.5476 0.7009 0.4169; C 0.5557 0.8952 0.3323; C 0.6339 0.8308 0.4732; C 0.2439 0.5818 0.3805; C 0.1111 0.5901 0.5045; C 0.1146 0.7799 0.4105; C 0.8021 0.0141 0.1987; C 0.8426 0.0172 0.0527; C 0.0197 0.8987 0.1543; C 0.4172 0.9274 0.1076; C 0.4794 0.7425 0.0532; C 0.4420 0.7308 0.1996; C 0.6619 0.2896 0.3358; C 0.1557 0.1535 0.3222; C 0.6253 0.7869 0.3983; C 0.1170 0.6518 0.4162; C 0.8736 0.9402 0.1376; C 0.4955 0.7935 0.1239; H 0.9418 0.2460 0.9673; H 0.4509 0.4014 0.0688; H 0.7350 0.3100 0.0460; H 0.3917 0.5462 0.1598; H 0.1280 0.2995 0.9945; H 0.2807 0.3298 0.0332; H 0.9148 0.1410 0.3436; H 0.8680 0.7708 0.4398; H 0.6308 0.9452 0.1190; H 0.7264 0.4352 0.1446; H 0.1658 0.6059 0.2144; H 0.5960 0.1458 0.3985; H 0.7425 0.1429 0.4385; H 0.7448 0.0949 0.3480; H 0.5551 0.4690 0.3533; H 0.6234 0.3643 0.4426; H 0.4836 0.3590 0.3994; H 0.4959 0.2935 0.2717; H 0.6460 0.2492 0.2201; H 0.5676 0.4023 0.2250; H 0.3616 0.1283 0.3204; H 0.2611 0.2636 0.3478; H 0.2686 0.2524 0.2468; H 0.1572 0.1301 0.1999; H 0.0834 0.0402 0.2696; H 0.2555 0.0015 0.2682; H 0.2584 0.0057 0.4181; H 0.0879 0.0346 0.4177; H 0.1500 0.1319 0.4517; H 0.5943 0.6238 0.4652; H 0.5414 0.6668 0.3643; H 0.4489 0.7473 0.4360; H 0.4534 0.9342 0.3487; H 0.5595 0.8690 0.2752; H 0.6009 0.9646 0.3242; H 0.6831 0.8974 0.4617; H 0.6854 0.7567 0.5219; H 0.5352 0.8741 0.4939; H 0.2461 0.4917 0.3791; H 0.3267 0.5740 0.4162; H 0.2572 0.6272 0.3191; H 0.0222 0.6370 0.5339; H 0.1947 0.5873 0.5375; H 0.1149 0.4975 0.5101; H 0.0287 0.8329 0.4393; H 0.1160 0.8272 0.3479; H 0.2012 0.7771 0.4405; H 0.6964 0.0500 0.1888; H 0.8369 0.0898 0.1945; H 0.8211 0.9587 0.2597; H 0.7373 0.0562 0.0416; H 0.8818 0.0905 0.0443; H 0.8860 0.9646 0.0075; H 0.0498 0.9771 0.1489; H 0.0778 0.8457 0.1124; H 0.0434 0.8430 0.2148; H 0.4461 0.9768 0.0517; H 0.4270 0.9678 0.1566; H 0.3134 0.9408 0.1021; H 0.5378 0.6469 0.0632; H 0.5103 0.7896 0.9970; H 0.3766 0.7529 0.0466; H 0.3409 0.7392 0.1890; H 0.4417 0.7717 0.2500; H 0.5019 0.6358 0.2168"}, "gas": {"Dy(thd)3(bipy)": {"search": "The learned potential OrbMol-v2 relaxed 32 shaken starts, with any groups turned, and no other isomer tried. DFT relaxed the shape that it has in the crystal's start, and the potential's lowest. The second ended lower, by 4.1 kJ/mol.", "ligand_atoms_at_bonding_distance": "Dy has 2 N and 6 O", "dipole_D": 6.32, "symmetry_within_0.3_Å": {"symmetry_number": 1, "is_chiral": true}, "lowest_modes_cm-1": "14 16 18 19 24 25 27 32 33 35 37 39", "structure_Å": "Dy 0.104 -0.023 0.074; O -0.812 -1.385 -1.533; O -1.456 -1.401 1.147; O -0.446 1.506 -1.540; O -1.374 1.428 1.050; O 1.581 1.652 0.655; O 1.913 -0.240 -1.326; N 1.244 -2.250 0.692; N 0.810 -0.351 2.511; C 1.885 -4.885 1.313; C 1.236 -0.688 5.240; C 1.754 -4.486 -0.015; C 0.833 0.547 4.736; C 1.705 -3.944 2.324; C 1.427 -1.748 4.358; C -2.240 -2.952 -0.469; C -2.050 2.986 -0.610; C 3.013 1.864 -1.224; C 1.430 -3.155 -0.276; C 0.638 0.668 3.361; C 1.389 -2.622 1.981; C 1.200 -1.550 2.989; C -1.617 -2.380 -1.591; C -2.133 -2.433 0.843; C -1.211 2.521 -1.645; C -2.106 2.408 0.671; C 2.441 2.315 -0.018; C 2.742 0.609 -1.804; C -2.860 -4.096 -3.063; C -2.400 -1.763 -3.862; C -0.511 -3.395 -3.577; C -2.578 -2.462 3.325; C -2.484 -4.617 2.054; C -4.413 -3.026 1.714; C -1.416 2.176 -4.101; C 0.265 3.799 -3.175; C -2.175 4.373 -3.161; C -4.045 1.739 2.056; C -3.932 4.124 1.280; C -2.309 3.294 2.997; C 1.548 4.464 0.862; C 3.782 4.502 -0.274; C 3.532 3.365 1.948; C 4.490 1.158 -3.622; C 4.114 -1.193 -2.845; C 2.335 -0.001 -4.168; C -1.866 -2.930 -3.010; C -2.900 -3.136 1.985; C -1.160 3.235 -3.012; C -3.103 2.917 1.732; C 2.843 3.668 0.604; C 3.441 0.167 -3.106; H 2.125 -5.920 1.564; H 1.405 -0.826 6.309; H 1.892 -5.188 -0.838; H 0.675 1.406 5.389; H 1.804 -4.243 3.367; H 1.756 -2.715 4.737; H -2.884 -3.814 -0.619; H -2.695 3.833 -0.817; H 3.736 2.506 -1.716; H 1.308 -2.782 -1.295; H 0.331 1.611 2.904; H -3.849 -3.805 -2.677; H -2.503 -4.965 -2.487; H -2.990 -4.420 -4.107; H -1.698 -0.918 -3.837; H -3.373 -1.412 -3.480; H -2.536 -2.087 -4.907; H 0.221 -2.575 -3.545; H -0.629 -3.719 -4.624; H -0.114 -4.247 -3.001; H -2.840 -1.394 3.308; H -1.505 -2.533 3.560; H -3.145 -2.953 4.132; H -2.742 -5.162 1.133; H -2.995 -5.112 2.896; H -1.396 -4.712 2.209; H -4.978 -3.494 2.538; H -4.697 -3.528 0.777; H -4.721 -1.971 1.643; H -2.432 1.757 -4.012; H -0.696 1.351 -4.009; H -1.317 2.630 -5.100; H 0.387 4.232 -4.182; H 1.015 3.008 -3.031; H 0.461 4.594 -2.436; H -2.004 5.174 -2.425; H -3.211 4.013 -3.049; H -2.082 4.819 -4.164; H -4.643 1.461 1.172; H -4.737 2.018 2.867; H -3.462 0.860 2.367; H -3.295 4.991 1.044; H -4.617 4.423 2.090; H -4.545 3.891 0.396; H -1.589 4.102 2.787; H -1.758 2.423 3.378; H -2.997 3.643 3.784; H 1.032 4.697 -0.084; H 1.783 5.413 1.371; H 0.854 3.884 1.487; H 3.329 4.727 -1.252; H 3.997 5.461 0.225; H 4.744 3.994 -0.444; H 3.779 4.305 2.469; H 4.467 2.802 1.794; H 2.872 2.767 2.593; H 4.044 2.137 -3.861; H 4.942 0.765 -4.547; H 5.300 1.313 -2.892; H 3.379 -1.925 -2.484; H 4.909 -1.100 -2.087; H 4.568 -1.575 -3.774; H 1.867 0.968 -4.405; H 1.549 -0.677 -3.801; H 2.761 -0.414 -5.097"}}}, "doubts": ["Some of these results are doubtful; see the notes after them."], "notes_on_the_results": {"doubts": ["Free Dy(thd)3(bipy) has 1 mode under 15 cm⁻¹ in size. Unless it's only a group's turning, such a mode swings too far in the harmonic model, and each may overstate the pressure two to four times."]}, "run_times": ["r²SCAN single point on a molecule, to choose its spin, in VASP (117 atoms): 133 s on 32 vCPUs (AMD EPYC).", "rev-vdW-DF2 relaxation of a crystal and its cell in VASP (234 atoms): 1,252 s on 32 vCPUs (AMD EPYC).", "rev-vdW-DF2 force constants of a crystal by finite differences in VASP, 18 runs (234 atoms): 1,916 to 4,423 s each on 32 vCPUs (AMD EPYC, Intel Xeon).", "phonons and free energies from the force constants, in Phonopy (234 atoms): 6 s on 4 vCPUs (AMD EPYC).", "single points on a crystal, up to r²SCAN+rVV10, in VASP (234 atoms): 1,295 s on 32 vCPUs (AMD EPYC).", "single points on a crystal, up to PBE0, in VASP (234 atoms): 11,516 s on 32 vCPUs (Intel Xeon).", "rev-vdW-DF2 single point on a molecule in its crystal's shape, in VASP (117 atoms): 304 s on 32 vCPUs (AMD EPYC).", "a search of a molecule's shapes, with the learned potential OrbMol-v2 (117 atoms): 544 s on 8 vCPUs (Intel Xeon).", "rev-vdW-DF2 relaxation of a molecule in VASP, 2 runs (117 atoms): 3,948 to 4,837 s each on 32 vCPUs (AMD EPYC, Intel Xeon).", "rev-vdW-DF2 force constants of a molecule by finite differences in VASP, 51 runs (117 atoms): 1,529 to 3,281 s each on 32 vCPUs (AMD EPYC, Intel Xeon).", "single points on a molecule, up to r²SCAN+rVV10, in VASP (117 atoms): 1,056 s on 32 vCPUs (AMD EPYC).", "single points on a molecule, up to PBE0, in VASP (117 atoms): 1,994 s on 32 vCPUs (AMD EPYC)."]}